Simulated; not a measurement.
{"formula": "Ag3AuS2", "space_group": "R32", "property": "dielectric response", "method": {"name": "r²SCAN perturbation theory, at 0 K", "program": "dft", "known_error": "In our tests against measurements, in r²SCAN, electronic permittivities over 5, in transition metals' compounds, were typically 16% too high (12 crystals), and static ones under 20 in those compounds were 13% off (10, mostly measured at room temperature)."}, "notes": ["In our tests on crystals that have gaps under 1.5 eV and no Pb or Bi, the electronic permittivity was up to 40% off.", "The indices and the reflectance, at normal incidence, hold well below the gap and above the vibrations, and the polarisability is by Clausius and Mossotti's relation. A single permittivity is a mean over directions, and the single index and the reflectance follow from the mean electronic permittivity. The principal indices are listed lowest first, and the birefringence is their spread.", "Tensors have x along a and y in the plane of a and b, and a Born tensor is that of the atom at its site's listed position, with a row for each direction of the field.", "The listed frequencies are harmonic, at Γ and transverse, with each degenerate set given once. Stability away from Γ wasn't calculated.", "The static permittivity is for a cell that keeps its shape, so it leaves out any part from a piezoelectric strain.", "The values leave out spin–orbit coupling.", "The remaining notes are on the crystal's structure and ground state.", "r²SCAN puts Cu's and Ag's filled d levels too high, so such a compound's gap is typically 0.6 to 1.1 eV too narrow, and can close."], "structure": {"cell": {"a": 7.599, "c": 8.558}, "sites": [["Ag", "9d", 0.6073, 0, 0], ["Au", "3a", 0, 0, 0], ["S", "6c", 0, 0, 0.2684]], "relaxed_in": "r²SCAN", "starting_structure": "a calculated one from the Alexandria database"}, "values": {"static_permittivity": 13.1, "electronic_permittivity": 7.42, "ionic_permittivity": 5.73, "refractive_index": 2.72, "principal_refractive_indices": [2.678, 2.678, 2.811], "birefringence": 0.133, "reflectance_below_the_gap": 0.214, "electronic_polarisability_Å3_per_formula_unit": 23.2, "static_permittivity_tensor": [[14.0, 0, 0], [0, 14.0, 0], [0, 0, 11.5]], "electronic_permittivity_tensor": [[7.17, 0, 0], [0, 7.17, 0], [0, 0, 7.9]], "born_charges_e": [{"site": "Ag", "mean": 1.0, "tensor": [[1.27, 0, 0], [0, 1.06, 0.25], [0, 0.15, 0.66]]}, {"site": "Au", "mean": 0.04, "tensor": [[-0.7, 0, 0], [0, -0.7, 0], [0, 0, 1.53]]}, {"site": "S", "mean": -1.51, "tensor": [[-1.39, -0.25, 0], [0.25, -1.39, 0], [0, 0, -1.75]]}], "infrared_active_frequencies_cm-1": [33, 46, 75, 93, 163, 277, 320, 341], "permittivity_that_each_adds": [4.0, 1.0, 0.06, 0.09, 0.0, 0.22, 0.16, 0.2], "other_optical_frequencies_cm-1": [55, 338], "highest_polar_longitudinal_frequency_cm-1": 353}, "ground_state": {"method": "r²SCAN", "program": "dft", "energy_above_hull_meV_per_atom": 21, "magnetic_order": "none"}, "notes_on_the_results": {"notes": ["Of the 5.73 that the ions add to the mean permittivity, 4.00 comes from the vibration at 33 cm⁻¹ (kinetic energy 88% Ag) and 1.00 from that at 46 cm⁻¹ (52% Ag, 37% Au and 11% S). The polar vibrations' mean frequency, weighted by what each adds and taken over inverse squares, is 37 cm⁻¹.", "The lowest optical vibration's kinetic energy is 88% Ag, and the highest one's 78% S and 20% Au.", "The remaining notes are on the crystal's structure and ground state.", "Another structure of this formula, one from the Materials Project in space group I4_132, lies 15 meV per atom below the crystal."]}, "run_times": {"this_property": ["r²SCAN DFPT Γ-point phonons, permittivity and Born charges with their ground state (6 atoms, 5×5×5 k-mesh, 6×6×6 k-mesh for the field's response in a reduced basis): 1.7 min on 16 vCPUs (AMD EPYC).", "r²SCAN DFPT Γ-point phonons with their ground state (6 atoms, 500 k-points): 5.5 min on 16 vCPUs (AMD EPYC).", "Together these used 1.9 vCPU-hours."]}}